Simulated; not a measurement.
{"formula": "Y4Al2S", "space_group": "C2/m", "property": "plasma frequency and Fermi velocity", "method": {"name": "r²SCAN", "program": "The DFT code and BoltzTraP2 26.3.1", "known_error": "In our tests on 28 metals, its plasma frequencies missed the measured ones by 13% in the median and were mostly too high, most of all in the magnets Fe and FeSn, at 1.7 and 2.6 times the measured."}, "notes": ["BoltzTraP2 interpolated the bands from 1200 irreducible k-points. The sums over the Fermi surface are at 300 K, without spin–orbit coupling. The plasma frequency is Drude's, unscreened. All electrons are taken to have one mean free path λ, which isn't calculated. Correlations that make electrons heavier are left out.", "These are the figures of the magnetic order that is given, and can change much with that order."], "caution": "The crystal's structure or ground state is in some doubt; see the notes after the results.", "values": {"plasma_frequency_eV": 2.3, "rms_fermi_velocity_1e5_m_per_s": 2.91, "resistivity_times_mean_free_path_1e-16_ohm_m2": 29.7, "lowest_plasma_frequency_eV": 1.15, "highest_plasma_frequency_eV": 3.41, "resistivity_times_mean_free_path_along_best_axis_1e-16_ohm_m2": 14.5, "resistivity_times_mean_free_path_along_worst_axis_1e-16_ohm_m2": 97.2}, "structure": {"cell": {"a": 12.761, "b": 3.927, "c": 8.752, "beta": 125.4}, "sites": [["Y", "4i", 0.0967, 0, 0.3737], ["Y", "4i", 0.331, 0, 0.9221], ["Al", "4i", 0.3874, 0, 0.3302], ["S", "2a", 0, 0, 0]], "relaxed_in": "r²SCAN", "starting_structure": "a calculated one from the Alexandria database"}, "ground_state": {"method": "r²SCAN", "program": "dft", "energy_above_hull_meV_per_atom": 24, "magnetic_order": "antiferromagnetic"}, "notes_on_the_results": {"notes": ["The plasma frequency is 3.41 eV along b, 1.70 at 8° from the normal to the ab plane and 1.15 at 8° from a, with a root mean square of 2.30. On their own k-mesh, these sums have 0.61 states per eV and atom at the Fermi level.", "The resistivity times λ is 14.5 × 10⁻¹⁶ Ω m² along b, 46.2 at 5° from the normal to the ab plane and 97.2 at 5° from a, with a harmonic mean of 29.7.", "The remaining notes are on the crystal's structure and ground state.", "Only some starts reach its moments, and DFT often gives such a metal moments that the real one lacks, so this one's may not be real."]}, "run_times": {"this_property": ["r²SCAN single point with band energies, 8 runs (14 atoms, 270 k-points, spin-polarised): from 38 s (bands at 64 k-points) to 82 s (bands at 600 k-points) on 16 vCPUs (AMD EPYC), summing to 8.1 min.", "BoltzTraP2, band interpolation and Boltzmann transport, 4 runs (14 atoms, 18 bands): from 4 s (64 irreducible k-points) to 10 s (1,200 irreducible k-points) on 4 vCPUs (AMD EPYC), summing to 23 s.", "Together these used 2.2 vCPU-hours."]}}